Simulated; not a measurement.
{"formula": "Mg2B25", "space_group": "P-4n2", "property": "surface energy and work function", "of": {"face": "(1 0 0)", "terminations": ["half a plane of B, with 2 B at 0.17 Å and B at 0.40 Å beneath it as cut", "half a plane of B, with Mg2B at 0.73 Å beneath it as cut"]}, "method": {"name": "r²SCAN on a slab", "program": "dft", "known_error": "In our r²SCAN tests on four faces of Fe and Ni, work functions were 0.25 to 1.0 eV too low, and Fe's mean surface energy matched measurement; other magnets' are untested."}, "notes": ["The slab was started in the crystal's magnetic order, and no other was tried at the face.", "The surface stress is rough: in our test on one face of a metal, it went from 0.8 to 1.9 N/m with the mesh and the thickness.", "The cut leaves half of one plane on each side, and a face that ends in a whole plane can have very different values.", "The cut breaks 21.8 B–B (1.75 to 1.94 Å) and 19.7 Mg–B (2.13 to 2.53 Å) bonds per nm², for the two new faces together.", "The slab's two sides differ, so its energy and stress are their means, and any pair of numbers is in the order of the terminations.", "The slab is bare and stoichiometric. A learned potential (PET-OMat) chose its cut and starting positions, from which r²SCAN relaxed it, with its middle held. A reconstruction may have been missed, and no other thickness was tried.", "The remaining notes are on the crystal's structure and ground state.", "r²SCAN can give a metal moments that are too large, or that the real one lacks, and can choose the wrong order."], "caution": "Some of these results are doubtful; see the notes after them.", "values": {"mean_surface_energy_J_per_m2": 2.69, "work_function_eV": [5.06, 3.62], "mean_tensile_surface_stress_averaged_over_directions_N_per_m": 2.9, "outer_atoms_move_out_from_slab_middle_A": [{"B": -0.51}, {"B": -0.97}]}, "structure": {"cell": {"a": 9.063, "c": 5.051}, "sites": [["Mg", "2a", 0, 0, 0], ["Mg", "2c", 0, 0.5, 0.25], ["B", "2b", 0, 0, 0.5], ["B", "8i", 0.0773, 0.2407, 0.9149], ["B", "8i", 0.0807, 0.3264, 0.5983], ["B", "8i", 0.0921, 0.7694, 0.0878], ["B", "8i", 0.0997, 0.6921, 0.4154], ["B", "8i", 0.1211, 0.1343, 0.619], ["B", "8i", 0.2371, 0.2527, 0.4156]], "relaxed_in": "r²SCAN", "starting_structure": "a guess, made by putting other elements into another crystal's structure, and relaxing or resizing it with learned potentials", "slab": {"atoms": 108, "thickness_A": 18.1, "surface_cell": {"a": 5.05, "b": 9.06, "gamma": 90.0}}}, "ground_state": {"method": "r²SCAN", "program": "dft", "energy_above_hull_meV_per_atom": 0, "magnetic_order": "ferromagnetic", "kind_of_order_is_decided_in_this_method": false}, "notes_on_the_results": {"notes": ["Relaxing forms new B–B bonds of 1.75 Å in place of severed ones.", "It moves B atoms by up to 1.6 Å, so the values are of a face that has rearranged, and may no longer end as it was cut.", "The final run leaves forces of up to 0.22 eV/Å, so the slab isn't fully relaxed.", "Another cut of this face gives 2.7 J/m², as the mean of its two sides.", "The remaining notes are on the crystal's structure and ground state.", "The magnetic order is undecided, since a rougher run with opposed spins, which are slight within the atomic spheres, ended near or below parallel spins and wasn't followed up."]}, "run_times": {"this_property": ["The learned potential PET-OMat, first guess at the structure, which DFT may not use (54 atoms): 22 s on 4 vCPUs (AMD EPYC).", "The learned potential PET-OMat, screening and relaxations of candidate slabs, 6 runs: from 7 s (at most 96 atoms) to 7.3 min (at most 200 atoms, 6 faces) on 16 vCPUs, summing to 14 min.", "r²SCAN relaxation in a fixed cell, 6 runs (spin-polarised, cell with vacuum): from 4.3 min (162 atoms, 16 k-points, 7 steps) to 13 min (108 atoms, 24 k-points, 14 steps) on 16 vCPUs (AMD EPYC), summing to 52 min.", "r²SCAN single point, 8 runs (spin-polarised): from 1.7 min (54 atoms, 468 k-points) to 7.6 min (108 atoms, 66 k-points, cell with vacuum) on 16 vCPUs (AMD EPYC), summing to 40 min.", "r²SCAN single point with band energies (108 atoms, 66 k-points, bands at 22 k-points, spin-polarised, cell with vacuum): 8.7 min on 16 vCPUs (AMD EPYC).", "Together these used 31 vCPU-hours.", "These runs were for 5 cuts of its faces together."]}}